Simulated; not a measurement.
{"formula": "Ni6IrPd", "space_group": "P4/mmm", "property": "magnetic ground state among collinear orders", "method": {"name": "r²SCAN", "program": "dft", "known_error": "On metals of V to Ni other than oxides and halides in our tests, it told rightly whether a magnet has a net moment or is an antiferromagnet in 82 of 96, made strong magnets' net moments 14% too large on average, and gave moments to 13 of 22 that have no magnetic order. Its competing phases and elements may have used any of our builds. Put on one zero, their energies agreed within 0.13 meV per atom in nine of ten, but about one magnetic run in fifty ended in another state."}, "notes": ["The moments are spins alone, and a site's is that within a sphere whose radius is about 0.4 of its atom's shortest bond.", "A label such as Ni1 counts that element's sites, in the structure's order.", "The values with spin–orbit coupling rest on a further run, with no atom moved and the spins started along c. All the others leave it out.", "Moments that are too large can reverse the polarisation's sign, as they do in iron.", "In our tests r²SCAN made most magnetic metals' net moments too large, a few by over half. A weak moment can be several times too large, and even a large one may not be real.", "The magnetic orders were compared without spin–orbit coupling, which is strong on Ir, and can change which is lowest."], "caution": "Some of these results are doubtful; see the notes after them.", "values": {"magnetic_order": "ferromagnetic", "kind_of_order_is_decided_in_this_method": true, "net_moment_μB_per_formula_unit": 6.1, "magnetisation_T": 0.76, "site_moments_μB": {"Ni1": 0.87, "Ni2": 0.93, "Ni3": 0.9, "Ir": 0.85, "Pd": 0.24}, "spin_polarisation_at_fermi_level_percent": -69, "with_spin_orbit": {"sizes_of_spin_moments_μB": {"Ni": 0.92, "Ir": 0.86, "Pd": 0.24}, "net_spin_moment_μB_per_formula_unit": 6.22}, "without_it_on_the_same_k_points": {"sizes_of_spin_moments_μB": {"Ni": 0.94, "Ir": 0.91, "Pd": 0.25}, "net_spin_moment_μB_per_formula_unit": 6.41}, "list_of_orders": [{"order": "parallel spins", "energy_meV_per_magnetic_atom": 0}, {"order": "no moments", "energy_meV_per_magnetic_atom": 71}]}, "structure": {"cell": {"a": 3.603, "c": 7.209}, "sites": [["Ni", "1a", 0, 0, 0], ["Ni", "1b", 0, 0, 0.5], ["Ni", "4i", 0, 0.5, 0.2463], ["Ir", "1c", 0.5, 0.5, 0], ["Pd", "1d", 0.5, 0.5, 0.5]], "relaxed_in": "r²SCAN", "starting_structure": "a calculated one from the Alexandria database"}, "ground_state": {"method": "r²SCAN", "program": "dft", "energy_above_hull_meV_per_atom": 32}, "notes_on_the_results": {"notes": ["By their coarse meshes of k-points, the list's energies can be several meV off.", "The polarisation is averaged over about 0.1 eV, and is negative since it favours the minority spin.", "This is the lowest state found from 11 collinear starts. The list's distances and energies, per Ni or Ir atom, are from rougher runs with fewer k-points, on the structure relaxed from parallel spins. With the two compared states relaxed and with the full k-points, the best other state lies 70 meV per Ni or Ir atom higher."]}}